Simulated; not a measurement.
{"formula": "Rb2LaUTe4", "space_group": "P2/m", "property": "magnetic ground state among collinear orders", "method": {"name": "r²SCAN+rVV10", "program": "dft", "known_error": "On compounds of Ce, Yb and the actinides in our tests, it told rightly whether a magnet has a net moment or is an antiferromagnet in 29 of 41, and gave moments to 30 of 43 that have no magnetic order. Its competing phases and elements may have used any of our builds. Put on one zero, their energies agreed within 0.13 meV per atom in nine of ten, but about one magnetic run in fifty ended in another state."}, "notes": ["The moments are spins alone, and a site's is that within a sphere whose radius is about 0.4 of its atom's shortest bond.", "A label such as Te2 counts that element's sites, in the structure's order.", "The values with spin–orbit coupling rest on a further run, with no atom moved and the spins started along c. All the others leave it out. A small change in an actinide's spin doesn't show that the coupling matters little.", "A partly filled 5f shell has several states in r²SCAN, and a calculation can end in one that is up to 0.1 eV per atom above the lowest, with another gap and another ranking of the magnetic orders.", "The moments on uranium are the spins alone, without the orbital moment, which opposes the spin and is usually as large or larger. The real moments on uranium, and their order, may be quite different, or they may vanish.", "The ground state's two gaps alone don't show whether spin–orbit coupling has inverted the bands.", "With spin–orbit coupling a gap in r²SCAN+rVV10 is usually too narrow, unless the bands are inverted, so it needn't be nearer the real one than the gap without."], "caution": "Some of these results are doubtful; see the notes after them.", "structure": {"cell": {"a": 8.092, "b": 4.67, "c": 8.847, "beta": 107.74}, "sites": [["Rb", "1a", 0, 0, 0], ["Rb", "1e", 0.5, 0.5, 0], ["La", "1f", 0, 0.5, 0.5], ["U", "1g", 0.5, 0, 0.5], ["Te", "2m", 0.2401, 0, 0.7097], ["Te", "2n", 0.2675, 0.5, 0.2919]], "relaxed_in": "r²SCAN+rVV10", "starting_structure": "a calculated one from the Alexandria database"}, "values": {"magnetic_order": "ferromagnetic", "kind_of_order_is_decided_in_this_method": false, "net_moment_μB_per_formula_unit": 3.0, "magnetisation_T": 0.11, "site_moments_μB": {"U": 2.83, "Te2": -0.03}, "with_spin_orbit": {"sizes_of_spin_moments_μB": {"U": 2.66}, "net_spin_moment_μB_per_formula_unit": 2.89}, "without_it_on_the_same_k_points": {"sizes_of_spin_moments_μB": {"U": 2.83}, "net_spin_moment_μB_per_formula_unit": 3.0}, "list_of_orders": [{"order": "spins opposed in half of the U–U pairs at 4.67 Å, none at 8.09 Å and half at 8.85 Å", "energy_meV_per_magnetic_atom": -15.2}, {"order": "spins opposed in none of the U–U pairs at 4.67 Å, none at 8.09 Å and all at 8.85 Å", "energy_meV_per_magnetic_atom": -2.9}, {"order": "spins opposed in none of the U–U pairs at 4.67 Å, all at 8.09 Å and none at 8.85 Å", "energy_meV_per_magnetic_atom": -0.9}, {"order": "parallel spins", "energy_meV_per_magnetic_atom": 0}, {"order": "spins opposed in all of the U–U pairs at 4.67 Å, none at 8.09 Å and none at 8.85 Å", "energy_meV_per_magnetic_atom": 7.0}]}, "ground_state": {"method": "r²SCAN+rVV10", "program": "dft", "energy_above_hull_meV_per_atom": 0}, "notes_on_the_results": {"notes": ["By their coarse meshes of k-points, the list's energies can be several meV off.", "The magnetic order is undecided, since the lowest states are too close to rank with confidence. One of them has opposed spins and no net moment, and the values are for another.", "This is the lowest state found from ten collinear starts. The list's distances and energies, per U, are from rougher runs with fewer k-points, on the structure relaxed from parallel spins. With the full k-points, and relaxed only where that promised a gain, the best other state (spins opposed in none of the pairs at 4.67 Å, none at 8.09 Å and all at 8.85 Å) lies 0.1 meV per U higher. The gap depends on the order: in r²SCAN+rVV10 and on the same k-points, another state, with opposed spins and no net moment, has a gap that is 0.09 eV wider. The list leaves out further states, from +3.8 up.", "The rougher runs and the final ones disagree by far more than their k-points explain, so they probably reached different fillings of the orbitals. So the differences from parallel spins in the list aren't couplings of the spins, and the order is in doubt.", "In r²SCAN+rVV10, a gap as narrow as this crystal's is often half the real one, or less."]}}